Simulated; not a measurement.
{"material": "amorphous SiO₂/largely crystalline HfO₂ with an oxide layer of 75% La and 25% Sm", "family": "dipole layers between amorphous silica and largely crystalline hafnia", "design": {"dopant": "La", "codopant": "Sm", "share": 25}, "added_cations_1e14_per_cm2": {"La": 5.44, "Sm": 1.81}, "method": "Learned potentials made this structure. NEP89 quenched the two films, and PET-MAD relaxed them, and then, with every mass set to 25 u, melted the middle of the stack at 5000 K, held it at 3200 K for 4.5 ps, cooled it to 1400 K in 9 ps and then to 100 K, and relaxed it. r²SCAN in our DFT code at 500 eV (PAW, Γ point, dipole correction) then relaxed it for up to 12 steps, towards 0.12 eV/Å. Atoms tagged 0 stayed where the potentials put them, and those tagged 2 moved as one body. The undoped stacks' and crystalline oxides' values were calculated beforehand in our DFT code, with the same PAW files. A threshold shift is the vacuum step of a blank, which is the same stack with a layer of HfO₂, less this stack's. The learned potential is poor for open 4f shells, so it melted Y in place of Sm, and only the DFT relaxation tells the two apart. There Sm is trivalent, with its 4f electrons held in the core, so their levels are left out of the gap.", "check_against_measurements": "This method missed its check: for six elements, differences between mean shifts were 0.32 V off, where 0.25 was allowed and predicting no change gives 0.44. That supports a large change's direction, and not its size. The other quantities are unchecked. No measured shift was compared for Sm.", "limits": "There is no silicon channel, gate metal or fixed charge, and the layer was put at the interface by hand. The potentials have no explicit long-range electrostatics. PET-MAD's energies favour large dipoles more than r²SCAN's do, so it probably exaggerates differences between layers. The slab's free faces can set its gap. The melt's height is fixed by an assumed volume for each oxide, which the added thickness mostly repeats.", "note": "This is one small glass. Its step scatters from glass to glass by 0.6 to 1.2 V, depending on the layer, so only the mean of many is a prediction. A state's shares are as our DFT code divides it among the atoms, and another division would give other shares.", "caution": "Some of these results are doubtful; see the notes after them.", "zero_of_the_shifts": "The blank only adds HfO₂ to HfO₂, which should shift nothing, yet its vacuum step lies 0.26 ± 0.05 V from that of the stack with no layer, for an unknown cause. So the zero of these shifts is unsure by about that much, and those from the blank were mostly more negative than the measured ones.", "threshold_shift_of_all_cells_V": {"mean": -0.629, "standard_error": 0.072, "cells": 127, "mean_from_the_stack_with_no_layer": -0.373}, "r2SCAN": {"vacuum_step_hafnia_less_silica_eV": -1.755, "slab_gap_eV": 4.071, "highest_filled_state_shares": {"Si": 0.03, "O": 0.95, "Hf": 0.01, "La": 0.0, "Sm": 0.02}, "lowest_empty_state_shares": {"Si": 0.0, "O": 0.4, "Hf": 0.6, "La": 0.0, "Sm": 0.0}, "threshold_shift_V": 0.793, "largest_force_left_eV_per_angstrom": 0.548, "dopants": {"La": {"effective_coordination_number": 5.29, "oxygen_bond_angstrom": 2.405, "share_of_its_oxygens_on_Si": 0.36, "share_of_its_oxygens_on_Hf": 0.71}, "Sm": {"effective_coordination_number": 4.94, "oxygen_bond_angstrom": 2.315, "share_of_its_oxygens_on_Si": 0.9, "share_of_its_oxygens_on_Hf": 0.3}}, "Si_O_Si_bridges": 41, "oxygens_on_one_Si": 14, "O_O_bonds": 0}, "structure_from_the_learned_potentials": {"cell_angstrom": [10.5, 10.5, 30.0], "elements": "Si O Si O O Si Si O Si O O O O Si O Si O O O O Si O Si O O Si Si Si O O O O Si O O Si O O O Si O O O Si O Si O O O O O O O Si Si O O O O O O O Si Si Si O Si O O Si O O Hf Hf Hf Hf Hf O O O Hf Hf O Hf Hf O O O O O O Hf O O O O O O Hf Hf O Hf O O O O O O Hf O O O Hf O Hf O Hf Hf O O O O O Hf O Hf O O O O O Hf Hf O Hf Hf O O O O O O O O O O La Sm O O La La La O O O O O O O La La Sm O", "tags": "11110010100100000000010111100001010100101010001010110011000111111111001122212222211122112112121211111212111212122212112122121212122112212111212211111111111111111111", "positions_angstrom": [[7.746, 5.045, 9.166], [6.465, 1.984, 11.885], [5.752, 1.002, 15.24], [1.012, 1.53, 15.505], [0.617, 8.298, 5.981], [5.634, 7.336, 8.662], [6.663, 3.583, 11.874], [6.863, 6.361, 9.112], [0.331, 7.595, 11.573], [8.092, 10.269, 8.058], [0.619, 5.64, 6.117], [4.987, 8.018, 9.982], [3.835, 1.949, 5.491], [0.667, 4.243, 6.947], [4.625, 6.351, 7.836], [8.202, 0.136, 6.463], [4.425, 3.103, 7.733], [7.179, 9.641, 5.651], [0.771, 4.534, 8.546], [8.822, 2.155, 8.692], [4.677, 1.736, 8.571], [7.402, 4.224, 10.561], [8.435, 2.931, 7.325], [2.736, 9.463, 10.156], [7.592, 3.993, 13.189], [3.832, 4.301, 12.962], [5.967, 0.497, 12.407], [1.352, 7.004, 6.577], [7.817, 1.752, 6.34], [5.42, 7.312, 5.49], [9.778, 3.491, 6.625], [0.266, 8.925, 10.588], [3.579, 0.453, 6.134], [8.311, 4.407, 15.669], [2.006, 3.444, 6.514], [4.115, 8.99, 10.913], [9.753, 10.49, 5.983], [1.272, 7.04, 8.211], [3.874, 8.261, 12.338], [5.799, 8.831, 6.056], [4.808, 10.407, 11.37], [2.869, 7.014, 6.029], [6.348, 10.141, 15.818], [7.788, 0.97, 9.106], [6.238, 1.427, 8.895], [0.658, 9.84, 6.479], [9.222, 5.762, 9.111], [2.009, 0.063, 5.924], [3.2, 5.788, 12.858], [0.725, 9.852, 8.088], [8.202, 0.445, 10.537], [9.172, 0.136, 14.537], [3.978, 0.544, 7.712], [3.627, 3.347, 6.337], [2.926, 7.327, 13.266], [1.012, 0.902, 10.174], [5.976, 8.555, 7.649], [4.214, 4.76, 5.738], [7.401, 4.099, 7.848], [3.091, 7.52, 14.861], [9.376, 7.68, 12.245], [3.882, 1.969, 9.942], [8.063, 3.235, 14.604], [0.346, 5.967, 9.126], [10.402, 1.173, 14.384], [5.21, 4.271, 12.115], [1.196, 9.932, 9.637], [4.016, 3.994, 14.553], [4.566, 9.791, 5.573], [4.319, 6.324, 6.233], [5.074, 0.857, 13.752], [0.714, 6.31, 10.664], [6.885, 4.419, 22.978], [9.472, 2.666, 24.077], [4.222, 9.668, 24.07], [2.566, 4.456, 19.018], [9.474, 9.665, 24.075], [8.326, 0.919, 24.503], [5.476, 6.166, 22.494], [2.754, 6.168, 22.69], [1.638, 4.419, 22.981], [5.305, 6.148, 20.323], [1.456, 2.688, 18.812], [8.336, 9.476, 16.048], [9.472, 6.164, 24.076], [5.516, 4.421, 24.453], [9.494, 0.633, 20.17], [9.017, 5.957, 19.301], [0.266, 7.921, 24.443], [1.067, 4.453, 20.694], [8.572, 0.623, 17.227], [1.639, 7.919, 22.973], [5.735, 5.043, 16.652], [8.324, 4.419, 24.505], [1.399, 9.437, 18.713], [0.265, 4.414, 24.451], [9.811, 8.277, 15.124], [9.51, 8.135, 20.525], [2.787, 7.877, 19.13], [5.512, 9.75, 20.412], [6.502, 2.538, 18.623], [6.888, 7.914, 22.975], [3.941, 4.407, 20.567], [2.751, 2.671, 22.693], [6.637, 1.03, 20.851], [6.926, 9.667, 18.976], [9.069, 2.927, 19.24], [0.227, 2.661, 22.495], [5.26, 2.743, 20.231], [8.006, 6.164, 22.683], [6.694, 7.851, 20.9], [5.473, 2.677, 22.494], [6.889, 0.918, 22.975], [2.751, 9.669, 22.682], [0.336, 9.694, 20.394], [5.515, 0.92, 24.442], [7.931, 1.125, 18.959], [4.449, 3.65, 16.499], [8.325, 7.911, 24.503], [6.478, 6.61, 18.651], [8.001, 2.67, 22.688], [3.075, 7.922, 24.5], [1.444, 0.887, 20.867], [4.222, 2.67, 24.08], [1.511, 7.887, 20.863], [1.636, 0.918, 22.976], [4.238, 8.108, 20.448], [3.075, 0.917, 24.501], [4.579, 1.606, 16.215], [0.224, 9.67, 22.489], [5.516, 7.919, 24.446], [8.011, 7.848, 19.193], [0.178, 2.479, 20.305], [3.075, 4.422, 24.51], [4.224, 6.169, 24.079], [0.106, 6.332, 20.377], [5.474, 9.664, 22.487], [3.88, 6.164, 18.74], [9.106, 8.418, 17.648], [6.498, 4.45, 20.67], [0.231, 6.164, 22.496], [9.562, 2.651, 14.253], [0.265, 0.914, 24.449], [7.998, 9.666, 22.693], [7.247, 7.663, 15.61], [0.293, 5.742, 15.125], [5.185, 7.392, 16.482], [2.593, 1.419, 11.462], [2.627, 3.292, 12.589], [6.891, 2.22, 15.099], [0.954, 7.536, 16.271], [1.391, 3.815, 14.892], [7.708, 4.508, 18.011], [7.091, 9.956, 12.773], [1.413, 7.709, 12.775], [1.337, 6.336, 18.728], [4.271, 0.729, 19.84], [0.535, 0.828, 12.933], [3.686, 8.832, 17.637], [2.61, 4.408, 16.851], [8.666, 6.488, 14.252], [2.853, 0.842, 18.024], [9.164, 10.063, 12.146], [4.032, 3.06, 18.482]]}, "structure_after_r2SCAN": {"cell_angstrom": [10.5, 10.5, 30.0], "elements": "Si O Si O O Si Si O Si O O O O Si O Si O O O O Si O Si O O Si Si Si O O O O Si O O Si O O O Si O O O Si O Si O O O O O O O Si Si O O O O O O O Si Si Si O Si O O Si O O Hf Hf Hf Hf Hf O O O Hf Hf O Hf Hf O O O O O O Hf O O O O O O Hf Hf O Hf O O O O O O Hf O O O Hf O Hf O Hf Hf O O O O O Hf O Hf O O O O O Hf Hf O Hf Hf O O O O O O O O O O La Sm O O La La La O O O O O O O La La Sm O", "tags": "11110010100100000000010111100001010100101010001010110011000111111111001122212222211122112112121211111212111212122212112122121212122112212111212211111111111111111111", "positions_angstrom": [[7.786, 5.094, 9.084], [6.468, 2.18, 11.72], [5.351, 1.439, 14.893], [1.008, 2.307, 15.357], [0.617, 8.298, 5.981], [5.634, 7.336, 8.662], [6.554, 3.774, 11.664], [6.863, 6.361, 9.112], [0.171, 7.601, 11.405], [8.092, 10.269, 8.058], [0.619, 5.64, 6.117], [4.948, 7.949, 10.003], [3.835, 1.949, 5.491], [0.667, 4.243, 6.947], [4.625, 6.351, 7.836], [8.202, 0.136, 6.463], [4.425, 3.103, 7.733], [7.179, 9.641, 5.651], [0.771, 4.534, 8.546], [8.822, 2.155, 8.692], [4.677, 1.736, 8.571], [7.478, 4.286, 10.458], [8.435, 2.931, 7.325], [2.862, 9.571, 9.903], [7.341, 4.328, 12.997], [3.739, 4.697, 12.605], [6.029, 0.703, 12.254], [1.352, 7.004, 6.577], [7.817, 1.752, 6.34], [5.42, 7.312, 5.49], [9.778, 3.491, 6.625], [0.358, 8.938, 10.497], [3.579, 0.453, 6.134], [7.953, 4.736, 15.43], [2.006, 3.444, 6.514], [4.179, 9.148, 10.757], [9.753, 10.49, 5.983], [1.272, 7.04, 8.211], [3.601, 8.77, 12.24], [5.799, 8.831, 6.056], [5.225, 10.327, 11.141], [2.869, 7.014, 6.029], [5.798, 10.554, 15.559], [7.788, 0.97, 9.106], [6.238, 1.427, 8.895], [0.658, 9.84, 6.479], [9.234, 5.828, 8.961], [2.009, 0.063, 5.924], [3.298, 6.255, 12.519], [0.725, 9.852, 8.088], [8.099, 0.439, 10.576], [9.406, 0.581, 14.583], [3.978, 0.544, 7.712], [3.627, 3.347, 6.337], [2.75, 7.67, 13.061], [1.004, 0.888, 10.264], [5.976, 8.555, 7.649], [4.214, 4.76, 5.738], [7.401, 4.099, 7.848], [2.797, 7.864, 14.648], [9.158, 7.689, 11.879], [3.925, 1.952, 9.963], [7.816, 3.551, 14.382], [0.345, 5.972, 9.08], [10.404, 1.788, 14.292], [5.075, 4.454, 11.71], [1.28, 9.982, 9.597], [3.947, 4.402, 14.18], [4.566, 9.791, 5.573], [4.319, 6.324, 6.233], [4.805, 1.135, 13.346], [0.664, 6.275, 10.632], [6.537, 5.278, 22.462], [9.124, 3.525, 23.561], [3.874, 10.527, 23.554], [2.211, 5.259, 18.504], [9.126, 10.524, 23.558], [7.977, 1.778, 23.986], [5.128, 7.026, 21.978], [2.406, 7.027, 22.174], [1.29, 5.278, 22.465], [4.932, 6.968, 19.83], [1.002, 3.562, 18.257], [7.839, 10.051, 15.412], [9.123, 7.023, 23.56], [5.168, 5.28, 23.937], [9.144, 1.439, 19.558], [8.645, 6.792, 18.912], [-0.082, 8.78, 23.927], [0.724, 5.3, 20.185], [8.041, 1.211, 16.703], [1.29, 8.778, 22.457], [5.425, 5.748, 16.241], [7.976, 5.278, 23.989], [0.969, 10.241, 18.164], [-0.083, 5.273, 23.935], [9.264, 8.745, 14.353], [9.172, 9.006, 19.974], [2.417, 8.709, 18.611], [5.127, 10.576, 19.909], [6.058, 3.336, 18.028], [6.539, 8.773, 22.459], [3.583, 5.233, 20.054], [2.403, 3.53, 22.177], [6.292, 1.876, 20.328], [6.576, 10.463, 18.525], [8.651, 3.708, 18.741], [-0.121, 3.52, 21.979], [4.882, 3.514, 19.726], [7.658, 7.024, 22.167], [6.346, 8.674, 20.406], [5.125, 3.536, 21.978], [6.541, 1.778, 22.459], [2.403, 10.528, 22.166], [-0.01, 10.556, 19.882], [5.166, 1.779, 23.926], [7.531, 1.906, 18.39], [4.263, 4.26, 16.156], [7.977, 8.77, 23.986], [6.107, 7.441, 18.19], [7.653, 3.529, 22.172], [2.727, 8.781, 23.984], [1.077, 1.754, 20.344], [3.874, 3.529, 23.564], [1.172, 8.742, 20.349], [1.288, 1.777, 22.46], [3.874, 8.935, 19.939], [2.727, 1.776, 23.985], [4.226, 2.171, 15.798], [-0.124, 10.529, 21.973], [5.168, 8.778, 23.93], [7.643, 8.673, 18.703], [-0.214, 3.32, 19.773], [2.726, 5.281, 23.994], [3.876, 7.028, 23.563], [-0.224, 7.182, 19.868], [5.126, 10.523, 21.971], [3.503, 6.999, 18.249], [8.654, 9.005, 16.99], [6.144, 5.277, 20.142], [-0.117, 7.023, 21.98], [9.367, 3.089, 14.048], [-0.083, 1.773, 23.933], [7.65, 10.525, 22.177], [6.808, 8.157, 15.07], [-0.197, 6.289, 14.934], [4.794, 8.117, 16.102], [2.561, 1.694, 11.584], [2.432, 3.819, 12.257], [6.641, 2.474, 14.697], [0.375, 8.263, 15.754], [1.178, 4.601, 14.53], [7.353, 5.332, 17.654], [7.172, 10.452, 13.105], [1.153, 7.783, 12.702], [0.957, 7.167, 18.187], [3.904, 1.546, 19.394], [0.579, 1.346, 12.896], [3.308, 9.716, 17.178], [2.436, 5.149, 16.356], [8.145, 6.814, 13.877], [2.402, 1.604, 17.477], [9.336, 10.235, 12.216], [3.595, 3.768, 18.069]]}, "notes_on_the_results": {"known_limit": "Where our DFT code holds a lanthanide's 4f shell in the core, it uses pslibrary's PAW files with an added f projector. That projector was set by agreement with VASP, so a repeat in VASP isn't wholly independent. "}, "run_times": ["melt and quench of 2 cells with the learned potential PET-MAD, 64 runs (164 atoms): 2,258 to 6,462 s each on 4 vCPUs (AMD EPYC, Intel Xeon).", "r²SCAN relaxation in our DFT code, 128 runs (164 atoms): 135 to 974 s each on 16 vCPUs (AMD EPYC, Intel Xeon).", "HSE06 single point in our DFT code, 4 runs (164 atoms): 419 to 680 s each on 16 vCPUs (AMD EPYC, Intel Xeon)."]}